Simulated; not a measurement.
{"formula": "FeTe", "space_group": "P2_1/m", "property": "relaxed structure and ground state", "method": {"name": "BEEF-vdW", "program": "VASP 6.6.1", "in_general": "The crystal is relaxed with density functional theory in VASP, a plane-wave PAW code, using BEEF-vdW, a nonlocal van der Waals functional that was trained on molecules, solids and surfaces, with spin. DFT starts from a learned potential's guess (PET-MAD or PET-OMat) where that lies near the starting structure, and from the starting structure too where the guess goes far. A few collinear magnetic orders are tried wherever a moment survives, and the relaxation keeps the starting symmetry unless such an order lowers it. All this is at 0 K, for perfectly ordered crystals, without zero-point energy, spin–orbit coupling or a Hubbard U. VASP gives the energies, forces and stresses, and our own optimiser moves the atoms and the cell, with the stress corrected for the finite cutoff.", "caveats": ["The ground state's runs didn't search the filling of the open d or f shell, so a state of lower energy, perhaps with a gap, may have been missed.", "Real crystals have extra Fe between the layers, as in Fe₁.₀₅Te. It is left out here."]}, "values": {"volume_Å3_per_atom": 24.57, "density_g_per_cm3": 6.2, "formation_energy_eV_per_atom": -0.059, "band_gap_eV": 0.0, "magnetic_order": "antiferromagnetic", "net_spin_moment_μB_per_formula_unit": 0.0, "largest_atomic_spin_moment_μB": 2.61}, "structure": {"cell": {"a": 3.897, "b": 3.716, "c": 6.792, "beta": 92.28}, "sites": [["Fe", "2e", 0.2298, 0.25, 0.0092], ["Te", "2e", 0.7394, 0.25, 0.2655]], "relaxed_in": "BEEF-vdW", "starting_structure": "a calculated one from the Materials Project", "before_relaxation": {"space_group": "P4/nmm", "origin_choice": 2, "cell": {"a": 3.656, "c": 6.515}, "sites": [["Fe", "2a", 0.75, 0.25, 0], ["Te", "2c", 0.25, 0.25, 0.2797]]}}, "notes_on_the_results": {"notes": ["Relaxed FeTe: space group P2_1/m, 4 atoms in the primitive cell, 24.57 Å³ per atom, 6.20 g/cm³", "The crystal began in space group P4/nmm with 4 atoms in the primitive cell, and lost some of that symmetry.", "Neighbours: Fe has 4 Fe (2 at 2.58 and 2 at 2.81 Å) and 4 Te (1 at 2.59 and 3 at 2.64 Å) [FeTe₄ tetrahedron, angles 89 to 121°]. Te has 4 Fe (1 at 2.59 and 3 at 2.64 Å).", "The strongest bonds, judged by their lengths, form layers, and the shortest contact between those is Te–Te at 4.15 Å.", "Formation energy: −0.059 eV per atom, from ferromagnetic bcc Fe (space group Im-3m) and trigonal Te (space group P3_121).", "Magnetism: antiferromagnetic, with no net moment. Spins are parallel out to 2.58 Å, and opposed in all of the Fe–Fe pairs at 2.81 Å and in none at 3.72 Å. The spins form (101) layers 1.7 Å apart, two up and two down. The moments within atomic spheres, whose radii are about 0.4 of each atom's shortest bond and so grow with it, are Fe ±2.61 μB.", "This is the lowest state found from 18 collinear starts. On one structure from earlier in the search, far from the final one, rougher runs with fewer k-points give the states these energies in meV per Fe, by the share of Fe–Fe pairs that are opposed: this order (half at 2.69 Å, half at 3.81 Å and all at 6.79 Å), −65; half at 2.69 Å, half at 3.81 Å and none at 6.79 Å, −64; half at 2.69 Å, all at 3.81 Å and none at 6.79 Å, −36; parallel, 0; all at 2.69 Å, none at 3.81 Å and all at 6.79 Å, +42. With each relaxed and with the full k-points, this state lies 50 meV per Fe below parallel spins. The list leaves out further states, from +15.3 up.", "Band gap (BEEF-vdW): none, so it is a metal. The density of states at the Fermi level, averaged over about 0.1 eV, is 0.56 per eV per atom."]}, "run_times": {"this_calculation": ["VASP, BEEF-vdW single point, 22 runs (light settings): from 31 s (4 atoms, 294 k-points) to 4.8 min (8 atoms, 144 k-points, spin-polarised) on 16 vCPUs, summing to 43 min.", "VASP, BEEF-vdW single point, 2 runs (16 atoms, 90 k-points, spin-polarised, light settings): 3.6 to 4.9 min each on 32 vCPUs (AMD EPYC).", "The learned potential PET-OMat, finite-difference Hessian to precondition DFT's relaxation, 19 runs: from 10 s (8 atoms) to 27 s (4 atoms) on 4 vCPUs (AMD EPYC), summing to 4.7 min.", "VASP, BEEF-vdW relaxation, 16 runs: from 2.7 min (4 atoms, 192 k-points, 4 steps) to 61 min (8 atoms, 576 k-points, spin-polarised, 6 steps) on 16 vCPUs, summing to 6.3 h.", "VASP, BEEF-vdW relaxation, 3 runs (16 atoms, spin-polarised): from 20 min (54 k-points, 5 steps) to 47 min (288 k-points, 4 steps) on 32 vCPUs (AMD EPYC), summing to 1.7 h.", "VASP, BEEF-vdW single point with band energies (8 atoms, 576 k-points, bands at 184 k-points, spin-polarised): 24 min on 16 vCPUs (AMD EPYC).", "Together these used 178 vCPU-hours."]}}